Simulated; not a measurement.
{"formula": "Zn4In2O7", "space_group": "P6_3/mmc", "property": "infrared spectrum", "method": {"name": "r²SCAN, from the harmonic vibrations at Γ and the Born charges", "program": "dft", "known_error": "In our tests of r²SCAN on 200 measured infrared and Raman lines of 41 crystals, half of the frequencies were within 1.6% and nine in ten within 7%, soft ones worst, but no intensity was compared with a measurement."}, "notes": ["By symmetry, the optical modes are 5A1g + 5E1g + 7E2g, seen in Raman spectra alone; 7A2u + 7E1u, seen in infrared spectra alone; and 7B1g + 6B2u + 6E2u, seen in neither.", "Only a few kinds of bond are examined in naming a mode's motion, so it may also stretch others.", "The lines are at their harmonic, transverse frequencies. Stability away from Γ wasn't calculated. Intensities are areas, averaged over directions and for a mole of the formula as it's written. A relative one has the largest as 100, and is null where symmetry forbids the line. Brackets give the direction of the field that is absorbed. Only the main shares of the kinetic energy are given.", "The remaining notes are on the crystal's structure and ground state.", "The gap of an oxide of Zn, Cd, In or tetravalent Sn in r²SCAN is often half the real one."], "values": {"infrared_active_lines": 14, "strongest_line_cm-1": 321, "its_intensity_km_per_mol": 3132, "total_intensity_km_per_mol": 7182, "highest_polar_longitudinal_frequency_cm-1": 759, "lines": [{"frequency_cm-1": 26, "symmetry": "E2g", "relative_intensity": null, "raman_active": true, "kinetic_energy": "Zn 48%, In 36%, O 16%"}, {"frequency_cm-1": 29, "symmetry": "E2u", "relative_intensity": null, "raman_active": false, "kinetic_energy": "In 46%, Zn 34%, O 20%"}, {"frequency_cm-1": 47, "symmetry": "E1u (⊥ c)", "relative_intensity": 0, "raman_active": false, "kinetic_energy": "In 67%, O 17%, Zn 17%"}, {"frequency_cm-1": 58, "symmetry": "E1g", "relative_intensity": null, "raman_active": true, "kinetic_energy": "Zn 84%, O 16%"}, {"frequency_cm-1": 59, "symmetry": "B2u", "relative_intensity": null, "raman_active": false, "kinetic_energy": "Zn 45%, In 40%"}, {"frequency_cm-1": 61, "symmetry": "B1g", "relative_intensity": null, "raman_active": false, "kinetic_energy": "In 42%, Zn 36%, O 21%"}, {"frequency_cm-1": 70, "symmetry": "E2u", "relative_intensity": null, "raman_active": false, "kinetic_energy": "Zn 53%, In 32%"}, {"frequency_cm-1": 73, "symmetry": "E2g", "relative_intensity": null, "raman_active": true, "kinetic_energy": "Zn 66%, In 20%"}, {"frequency_cm-1": 80, "symmetry": "E1u (⊥ c)", "relative_intensity": 0, "raman_active": false, "kinetic_energy": "Zn 53%, In 34%"}, {"frequency_cm-1": 90, "symmetry": "A2u (∥ c)", "relative_intensity": 4, "raman_active": false, "kinetic_energy": "In 55%, O 29%, Zn 16%"}, {"frequency_cm-1": 92, "symmetry": "E1g", "relative_intensity": null, "raman_active": true, "kinetic_energy": "Zn 88%"}, {"frequency_cm-1": 93, "symmetry": "E2u", "relative_intensity": null, "raman_active": false, "kinetic_energy": "Zn 85%"}, {"frequency_cm-1": 105, "symmetry": "E2g", "relative_intensity": null, "raman_active": true, "kinetic_energy": "Zn 58%, In 32%"}, {"frequency_cm-1": 105, "symmetry": "E1u (⊥ c)", "relative_intensity": 0, "raman_active": false, "kinetic_energy": "Zn 59%, In 32%"}, {"frequency_cm-1": 132, "symmetry": "A1g", "relative_intensity": null, "raman_active": true, "kinetic_energy": "Zn 84%, O 16%"}, {"frequency_cm-1": 166, "symmetry": "B1g", "relative_intensity": null, "raman_active": false, "kinetic_energy": "Zn 54%, In 28%, O 18%"}, {"frequency_cm-1": 169, "symmetry": "B2u", "relative_intensity": null, "raman_active": false, "kinetic_energy": "Zn 60%, In 28%"}, {"frequency_cm-1": 184, "symmetry": "A2u (∥ c)", "relative_intensity": 8, "raman_active": false, "kinetic_energy": "O 41%, Zn 39%, In 20%"}, {"frequency_cm-1": 210, "symmetry": "A2u (∥ c)", "relative_intensity": 15, "raman_active": false, "kinetic_energy": "In 50%, O 41%"}, {"frequency_cm-1": 224, "symmetry": "A1g", "relative_intensity": null, "raman_active": true, "kinetic_energy": "Zn 94%"}, {"frequency_cm-1": 229, "symmetry": "B1g", "relative_intensity": null, "raman_active": false, "kinetic_energy": "Zn 84%"}, {"frequency_cm-1": 247, "symmetry": "B2u", "relative_intensity": null, "raman_active": false, "kinetic_energy": "Zn 72%, In 27%"}, {"frequency_cm-1": 249, "symmetry": "A2u (∥ c)", "relative_intensity": 0, "raman_active": false, "kinetic_energy": "Zn 73%, In 26%"}, {"frequency_cm-1": 265, "symmetry": "B1g", "relative_intensity": null, "raman_active": false, "kinetic_energy": "O 79%, In 18%"}, {"frequency_cm-1": 321, "symmetry": "E2u", "relative_intensity": null, "raman_active": false, "kinetic_energy": "O 80%", "motion": "stretches In–O"}, {"frequency_cm-1": 321, "symmetry": "E1u (⊥ c)", "relative_intensity": 100, "raman_active": false, "kinetic_energy": "O 80%", "motion": "stretches In–O"}, {"frequency_cm-1": 326, "symmetry": "E1g", "relative_intensity": null, "raman_active": true, "kinetic_energy": "O 90%", "motion": "stretches Zn–O and In–O"}, {"frequency_cm-1": 326, "symmetry": "E2g", "relative_intensity": null, "raman_active": true, "kinetic_energy": "O 90%", "motion": "stretches Zn–O and In–O"}, {"frequency_cm-1": 339, "symmetry": "E2u", "relative_intensity": null, "raman_active": false, "kinetic_energy": "O 85%", "motion": "stretches Zn–O"}, {"frequency_cm-1": 339, "symmetry": "E1u (⊥ c)", "relative_intensity": 26, "raman_active": false, "kinetic_energy": "O 85%", "motion": "stretches Zn–O"}, {"frequency_cm-1": 342, "symmetry": "E1g", "relative_intensity": null, "raman_active": true, "kinetic_energy": "O 92%", "motion": "stretches Zn–O"}, {"frequency_cm-1": 342, "symmetry": "E2g", "relative_intensity": null, "raman_active": true, "kinetic_energy": "O 92%", "motion": "stretches Zn–O"}, {"frequency_cm-1": 358, "symmetry": "E2u", "relative_intensity": null, "raman_active": false, "kinetic_energy": "O 88%", "motion": "stretches Zn–O"}, {"frequency_cm-1": 358, "symmetry": "E1u (⊥ c)", "relative_intensity": 4, "raman_active": false, "kinetic_energy": "O 88%", "motion": "stretches Zn–O"}, {"frequency_cm-1": 358, "symmetry": "E1g", "relative_intensity": null, "raman_active": true, "kinetic_energy": "O 89%", "motion": "stretches Zn–O"}, {"frequency_cm-1": 359, "symmetry": "E2g", "relative_intensity": null, "raman_active": true, "kinetic_energy": "O 89%", "motion": "stretches Zn–O"}, {"frequency_cm-1": 423, "symmetry": "A2u (∥ c)", "relative_intensity": 45, "raman_active": false, "kinetic_energy": "O 87%", "motion": "stretches Zn–O and In–O"}, {"frequency_cm-1": 509, "symmetry": "B2u", "relative_intensity": null, "raman_active": false, "kinetic_energy": "O 97%", "motion": "stretches In–O"}, {"frequency_cm-1": 509, "symmetry": "A1g", "relative_intensity": null, "raman_active": true, "kinetic_energy": "O 97%", "motion": "stretches In–O"}, {"frequency_cm-1": 524, "symmetry": "B1g", "relative_intensity": null, "raman_active": false, "kinetic_energy": "O 90%", "motion": "stretches In–O"}, {"frequency_cm-1": 536, "symmetry": "A2u (∥ c)", "relative_intensity": 1, "raman_active": false, "kinetic_energy": "O 92%", "motion": "stretches Zn–O and In–O"}, {"frequency_cm-1": 556, "symmetry": "B2u", "relative_intensity": null, "raman_active": false, "kinetic_energy": "O 86%", "motion": "stretches Zn–O"}, {"frequency_cm-1": 556, "symmetry": "B1g", "relative_intensity": null, "raman_active": false, "kinetic_energy": "O 87%", "motion": "stretches Zn–O"}, {"frequency_cm-1": 556, "symmetry": "A1g", "relative_intensity": null, "raman_active": true, "kinetic_energy": "O 87%", "motion": "stretches Zn–O"}, {"frequency_cm-1": 597, "symmetry": "A2u (∥ c)", "relative_intensity": 2, "raman_active": false, "kinetic_energy": "O 90%", "motion": "stretches Zn–O and In–O"}, {"frequency_cm-1": 612, "symmetry": "B2u", "relative_intensity": null, "raman_active": false, "kinetic_energy": "O 89%", "motion": "stretches Zn–O and In–O"}, {"frequency_cm-1": 625, "symmetry": "B1g", "relative_intensity": null, "raman_active": false, "kinetic_energy": "O 94%", "motion": "stretches Zn–O"}, {"frequency_cm-1": 625, "symmetry": "A1g", "relative_intensity": null, "raman_active": true, "kinetic_energy": "O 94%", "motion": "stretches Zn–O"}, {"frequency_cm-1": 736, "symmetry": "E1u (⊥ c)", "relative_intensity": 22, "raman_active": false, "kinetic_energy": "O 89%", "motion": "stretches In–O"}, {"frequency_cm-1": 736, "symmetry": "E2g", "relative_intensity": null, "raman_active": true, "kinetic_energy": "O 89%", "motion": "stretches In–O"}]}, "structure": {"cell": {"a": 3.388, "c": 33.008}, "sites": [["Zn", "4e", 0, 0, 0.1665], ["Zn", "4f", "1/3", "2/3", 0.0906], ["In", "2a", 0, 0, 0], ["In", "2c", "1/3", "2/3", 0.25], ["O", "2b", 0, 0, 0.25], ["O", "4e", 0, 0, 0.1071], ["O", "4f", "1/3", "2/3", 0.0314], ["O", "4f", "1/3", "2/3", 0.1836]], "relaxed_in": "r²SCAN", "starting_structure": "a calculated one from the Alexandria database"}, "ground_state": {"method": "r²SCAN", "program": "dft", "energy_above_hull_meV_per_atom": 79, "magnetic_order": "none"}, "notes_on_the_results": {"notes": ["The Born charges, as means over directions and each element's atoms, are 2.17 for Zn, 3.12 for In and −2.13 for O."]}, "run_times": {"this_property": ["r²SCAN DFPT Γ-point phonons, permittivity and Born charges with their ground state (26 atoms, 81 k-points, further k-points of its own for the field's response): 2.8 min on 16 vCPUs (AMD EPYC)."]}}